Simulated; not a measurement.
{"formula": "HfZr2Ti", "space_group": "I-4m2", "property": "optical response and colour of a metal", "method": {"name": "r²SCAN", "program": "dft", "known_error": "In our tests on 21 metals, its reflectance near 633 nm missed the measured one by 4 percentage points in the median, but by 19 to 28 in copper, TiN and AuAl₂, and in an earlier test by 38 in VN."}, "notes": ["The spectrum is that of independent particles, without local fields or spin–orbit coupling. The free electrons' damping isn't calculated, but taken as 0.1 eV. The transitions between bands are smeared by 0.1 eV, and their lifetimes, which would smooth peaks and dips, are left out.", "A reflectance is a flat surface's at normal incidence, and the colour is that of its mirror reflection in daylight. They and ε are means over polarisations. The film is free-standing and has that mean ε, and the sunlight is AM1.5G. The sphere is far smaller than the wavelength, and a value for a range is a mean over photon energy.", "These are the figures of the magnetic order that is given, and can change much with that order. The plasma energy and colour can be far off if the moments are false.", "The lowest plasmon is taken as the first energy at which ε₁ rises through zero with an ε₂ under 2, or under 5 if that zero is sharp. The strongest peak of energy loss can lie far higher. Over 8 eV ε₁ often grazes zero, so the plasmon can be many eV wide, and another zero could have counted. Its energy hasn't been tested against measurement."], "caution": "The crystal's structure or ground state is in some doubt; see the notes after the results.", "structure": {"cell": {"a": 4.433, "c": 8.81}, "sites": [["Hf", "2a", 0, 0, 0], ["Zr", "2b", 0, 0, 0.5], ["Zr", "2c", 0, 0.5, 0.25], ["Ti", "2d", 0, 0.5, 0.75]], "relaxed_in": "r²SCAN", "starting_structure": "a calculated one from the Alexandria database"}, "values": {"unscreened_plasma_energy_of_free_electrons_eV": 4.65, "least_unscreened_plasma_energy_over_polarisations_eV": 4.56, "polarisation_of_plasmon_and_onset": "none, as they are those of the mean ε", "lowest_plasmon_eV": 8.4, "interband_onset_eV": null, "reflectance_percent": {"450 nm": 53, "550 nm": 55, "633 nm": 58, "650 nm": 59}, "permittivity_at_633_nm": {"ε1": -4.7, "ε2": 18}, "interband_ε2": {"0.5 eV": 74, "0.75 eV": 45, "1 eV": 38, "1.25 eV": 32, "1.5 eV": 27, "2 eV": 18, "3 eV": 14, "5 eV": 7.6}, "plasmonic_quality_−ε1/ε2_at_633_nm": 0.26, "colour_CIELAB": {"L*": 79, "a*": 2, "b*": 2, "C*": 3}, "sunlight_absorbed_by_an_opaque_piece_percent": 37, "daylight_through_a_10_nm_film_percent": 25, "width_of_hyperbolic_range_eV": 0.0, "absorption_of_a_small_sphere_in_water_um2_per_um3": {"400 to 700 nm": 16, "700 to 1350 nm": 4.7}, "mean_interband_ε2_from_800_to_2500_nm": 40}, "ground_state": {"method": "r²SCAN", "program": "dft", "energy_above_hull_meV_per_atom": 127, "magnetic_order": "ferromagnetic", "kind_of_order_is_decided_in_this_method": false}, "notes_on_the_results": {"notes": ["The free electrons' plasma energy is 4.65 eV (4.6 across c and 4.8 along c). With the transitions between bands, the lowest plasmon lies at 8.40 eV, where the mean ε₁ rises through zero and ε₂, with the free electrons' part, is 2.2. With such a loss a zero counts only if its width is under a fifth of its energy, and this one's width is 1.03 eV.", "The mean ε₂ of the transitions between bands is already over 1 at 0.3 eV, the lowest energy that is looked at, so no onset is given. A clear window, in which it stays under 1 just above the plasmon, is looked for only where the plasmon lies under 5 eV.", "The absorption of a small sphere of it in water has no strong, clear peak between 0.5 and 5 eV, but rises to 63 μm² per μm³ by 5 eV. The sphere's plasmon needs ε₁ near −3.5 and a small ε₂.", "The remaining notes are on the crystal's structure and ground state.", "The magnetic order is undecided, since the lowest states are too close to rank with confidence. DFT often gives a metal weak moments that the real one lacks, so this one's may not be real."]}, "run_times": {"this_property": ["r²SCAN single point with independent-particle optics (4 atoms, 3,456 k-points, 80 bands, k·p interpolation between the k-points, spin-polarised): 2.1 min on 16 vCPUs (Intel Xeon)."]}}